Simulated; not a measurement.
{"formula": "BaMnO3", "space_group": "P6_3mc", "property": "permittivity and refractive index", "units": {}, "notes": ["The starting structure is a calculated one from the Materials Project, with 10 atoms in the primitive cell.", "The ground states with a U are in r²SCAN+U (U = 1.7 eV on Mn) and PBE+U (U = 3.9 eV on Mn).", "Each ground state has the lowest of a few collinear magnetic orders, which needn't be the real crystal's.", "A method without structure_from relaxed the crystal itself. Its time sums all of its runs on this crystal, with any search of magnetic orders. A method with structure_from starts from that ground state, whose runs its time leaves out, and so does one with relaxed_again_from, which then relaxes the crystal by its own method. Runs on elements and free atoms, which many crystals share, are mostly left out too. Machines differ, so like runs' times can differ severalfold. K-points are counted before symmetry."], "caution": "Some of these results are doubtful; see the notes after them.", "calculated": {"the local density approximation": [{"method": "LDA", "program": "our DFT code", "structure_from": "LDA", "calculation": "the dielectric response", "magnetic_order_of_its_ground_state": "antiferromagnetic", "qualified_as": {"refractive index": "of the electrons alone, at long wavelengths", "birefringence": "of the electrons alone, at long wavelengths; in size"}, "values": {"static permittivity": 34.0, "electronic permittivity": 6.84, "refractive index": 2.61, "birefringence": 1.11}, "details": {"static permittivity": "a mean over directions, with 13.5 along a and 75 along c of the calculated P6_3/mmc cell", "electronic permittivity": "a mean over directions, with 4.8 along a and 10.9 along c of the calculated P6_3/mmc cell", "refractive index": "a mean over directions, with 2.19 along a and 3.3 along c of the calculated P6_3/mmc cell"}, "vCPU_hours": 3.5, "longest_run": "Our DFT code, LDA DFPT Γ-point phonons, permittivity and Born charges with their ground state (20 atoms, 72 k-points, 256-point k-mesh for the field's response in a reduced basis, spin-polarised): 13 min on 16 vCPUs (AMD EPYC)"}], "GGAs": [{"method": "BLYP", "program": "our DFT code", "structure_from": "BLYP", "calculation": "the dielectric response", "magnetic_order_of_its_ground_state": "antiferromagnetic", "qualified_as": {"refractive index": "of the electrons alone, at long wavelengths", "birefringence": "of the electrons alone, at long wavelengths; in size"}, "values": {"static permittivity": 24.9, "electronic permittivity": 5.44, "refractive index": 2.33, "birefringence": 0.773}, "details": {"static permittivity": "a mean over directions, with 16.6 along a and 41.6 along c of the calculated P6_3mc cell", "electronic permittivity": "a mean over directions, with 4.19 along a and 7.94 along c of the calculated P6_3mc cell", "refractive index": "a mean over directions, with 2.05 along a and 2.82 along c of the calculated P6_3mc cell"}, "vCPU_hours": 1.8, "longest_run": "Our DFT code, BLYP DFPT Γ-point phonons, permittivity and Born charges with their ground state (20 atoms, 48 k-points, 192-point k-mesh for the field's response in a reduced basis, spin-polarised): 6.6 min on 16 vCPUs (AMD EPYC)"}, {"method": "PBE", "program": "our DFT code", "structure_from": "PBE", "calculation": "the dielectric response", "magnetic_order_of_its_ground_state": "antiferromagnetic", "qualified_as": {"refractive index": "of the electrons alone, at long wavelengths", "birefringence": "of the electrons alone, at long wavelengths; in size"}, "caution": "Some of these results are doubtful; see the notes after them.", "values": {"electronic permittivity": 5.68, "refractive index": 2.38, "birefringence": 0.786}, "details": {"electronic permittivity": "a mean over directions, with 4.38 along a and 8.28 along c of the calculated P6_3mc cell", "refractive index": "a mean over directions, with 2.09 along a and 2.88 along c of the calculated P6_3mc cell"}, "vCPU_hours": 3.1, "longest_run": "Our DFT code, PBE DFPT Γ-point phonons, permittivity and Born charges with their ground state (20 atoms, 60 k-points, 240-point k-mesh for the field's response in a reduced basis, spin-polarised): 12 min on 16 vCPUs (AMD EPYC)", "notes_on_the_results": {"notes": ["The static permittivity is too unsure to count as a result. It rests on a polar vibration so soft, at 23 cm⁻¹, that a small error in the forces would change it by more than a fifth."]}}, {"method": "PBEsol", "program": "our DFT code", "structure_from": "PBEsol", "calculation": "the dielectric response", "magnetic_order_of_its_ground_state": "antiferromagnetic", "qualified_as": {"refractive index": "of the electrons alone, at long wavelengths", "birefringence": "of the electrons alone, at long wavelengths; in size"}, "caution": "Some of these results are doubtful; see the notes after them.", "values": {"electronic permittivity": 6.13, "refractive index": 2.48, "birefringence": 0.883}, "details": {"electronic permittivity": "a mean over directions, with 4.61 along a and 9.18 along c of the calculated P6_3/mmc cell", "refractive index": "a mean over directions, with 2.15 along a and 3.03 along c of the calculated P6_3/mmc cell"}, "vCPU_hours": 1.9, "longest_run": "Our DFT code, PBEsol DFPT Γ-point phonons, permittivity and Born charges with their ground state (20 atoms, 72 k-points, 192-point k-mesh for the field's response in a reduced basis, spin-polarised): 7.3 min on 16 vCPUs (AMD EPYC)", "notes_on_the_results": {"notes": ["The static permittivity is too unsure to count as a result. It rests on a polar vibration so soft, at 30 cm⁻¹, that a small error in the forces would change it by more than a fifth."]}}, {"method": "PBEsol", "program": "our DFT code", "structure_from": "r²SCAN+U", "calculation": "the electrons' response", "magnetic_order_of_its_ground_state": "antiferromagnetic", "qualified_as": {"electronic permittivity": "on the structure from r²SCAN+U", "refractive index": "on the structure from r²SCAN+U, of the electrons alone, at long wavelengths", "birefringence": "on the structure from r²SCAN+U, of the electrons alone, at long wavelengths; in size"}, "values": {"electronic permittivity": 5.89, "refractive index": 2.43, "birefringence": 0.842}, "details": {"electronic permittivity": "a mean over directions, with 4.47 along a and 8.74 along c of the calculated P6_3/mmc cell", "refractive index": "a mean over directions, with 2.11 along a and 2.96 along c of the calculated P6_3/mmc cell"}, "vCPU_hours": 0.8, "longest_run": "Our DFT code, PBEsol DFPT permittivity and Born charges with their ground state (20 atoms, 60 k-points, 240-point k-mesh for the field's response in a reduced basis, spin-polarised): 2.9 min on 16 vCPUs (AMD EPYC)"}, {"method": "revPBE", "program": "our DFT code", "structure_from": "revPBE", "calculation": "the dielectric response", "magnetic_order_of_its_ground_state": "antiferromagnetic", "qualified_as": {"refractive index": "of the electrons alone, at long wavelengths", "birefringence": "of the electrons alone, at long wavelengths; in size"}, "values": {"static permittivity": 30.5, "electronic permittivity": 5.45, "refractive index": 2.33, "birefringence": 0.739}, "details": {"static permittivity": "a mean over directions, with 18.2 along a and 55.1 along c of the calculated P6_3mc cell", "electronic permittivity": "a mean over directions, with 4.25 along a and 7.84 along c of the calculated P6_3mc cell", "refractive index": "a mean over directions, with 2.06 along a and 2.8 along c of the calculated P6_3mc cell"}, "vCPU_hours": 2.1, "longest_run": "Our DFT code, revPBE DFPT Γ-point phonons, permittivity and Born charges with their ground state (20 atoms, 48 k-points, 192-point k-mesh for the field's response in a reduced basis, spin-polarised): 8.0 min on 16 vCPUs (AMD EPYC)"}, {"method": "RPBE", "program": "our DFT code", "structure_from": "RPBE", "calculation": "the dielectric response", "magnetic_order_of_its_ground_state": "antiferromagnetic", "qualified_as": {"refractive index": "of the electrons alone, at long wavelengths", "birefringence": "of the electrons alone, at long wavelengths; in size"}, "values": {"static permittivity": 29.3, "electronic permittivity": 5.38, "refractive index": 2.32, "birefringence": 0.727}, "details": {"static permittivity": "a mean over directions, with 19 along a and 50 along c of the calculated P6_3mc cell", "electronic permittivity": "a mean over directions, with 4.21 along a and 7.72 along c of the calculated P6_3mc cell", "refractive index": "a mean over directions, with 2.05 along a and 2.78 along c of the calculated P6_3mc cell"}, "vCPU_hours": 4.5, "longest_run": "Our DFT code, RPBE DFPT Γ-point phonons, permittivity and Born charges with their ground state (20 atoms, 48 k-points, 192-point k-mesh for the field's response in a reduced basis, spin-polarised): 17 min on 16 vCPUs (Intel Xeon)"}], "GGAs with dispersion forces": [{"method": "PBE+D3", "program": "our DFT code", "structure_from": "PBE+D3", "calculation": "the dielectric response", "magnetic_order_of_its_ground_state": "antiferromagnetic", "qualified_as": {"refractive index": "of the electrons alone, at long wavelengths", "birefringence": "of the electrons alone, at long wavelengths; in size"}, "caution": "Some of these results are doubtful; see the notes after them.", "values": {"electronic permittivity": 5.8, "refractive index": 2.41, "birefringence": 0.805}, "details": {"electronic permittivity": "a mean over directions, with 4.45 along a and 8.5 along c of the calculated P6_3/mmc cell", "refractive index": "a mean over directions, with 2.11 along a and 2.92 along c of the calculated P6_3/mmc cell"}, "vCPU_hours": 2.4, "longest_run": "Our DFT code, PBE+D3 DFPT Γ-point phonons, permittivity and Born charges with their ground state (20 atoms, 60 k-points, 240-point k-mesh for the field's response in a reduced basis, spin-polarised): 9.0 min on 16 vCPUs (AMD EPYC)", "notes_on_the_results": {"notes": ["The static permittivity is too unsure to count as a result. It rests on a polar vibration so soft, at 31 cm⁻¹, that a small error in the forces would change it by more than a fifth."]}}, {"method": "revPBE+D3", "program": "our DFT code", "structure_from": "revPBE+D3", "calculation": "the dielectric response", "magnetic_order_of_its_ground_state": "antiferromagnetic", "qualified_as": {"refractive index": "of the electrons alone, at long wavelengths", "birefringence": "of the electrons alone, at long wavelengths; in size"}, "caution": "Some of these results are doubtful; see the notes after them.", "values": {"electronic permittivity": 5.68, "refractive index": 2.38, "birefringence": 0.777}, "details": {"electronic permittivity": "a mean over directions, with 4.39 along a and 8.25 along c of the calculated P6_3/mmc cell", "refractive index": "a mean over directions, with 2.1 along a and 2.87 along c of the calculated P6_3/mmc cell"}, "vCPU_hours": 2.9, "longest_run": "Our DFT code, revPBE+D3 DFPT Γ-point phonons, permittivity and Born charges with their ground state (20 atoms, 60 k-points, 240-point k-mesh for the field's response in a reduced basis, spin-polarised): 11 min on 16 vCPUs (AMD EPYC)", "notes_on_the_results": {"notes": ["The static permittivity is too unsure to count as a result. It rests on a polar vibration so soft, at 33 cm⁻¹, that a small error in the forces would change it by more than a fifth."]}}], "meta-GGAs": [{"method": "r²SCAN+D3, with HSE06's ε∞", "program": "our DFT code", "structure_from": "r²SCAN+D3", "calculation": "the dielectric response", "magnetic_order_of_its_ground_state": "antiferromagnetic", "caution": "Some of these results are doubtful; see the notes after them.", "values": {"static permittivity": 34.7}, "details": {"static permittivity": "a mean over directions, with 12.1 along a and 79.8 along c of the calculated P6_3/mmc cell"}, "vCPU_hours": 13, "longest_run": "Our DFT code, HSE06 DFPT permittivity and Born charges with their ground state (20 atoms, 18 k-points, spin-polarised): 11 min on 32 vCPUs (AMD EPYC)", "time_is_shared_with": ["HSE06"]}, {"method": "r²SCAN+rVV10, with HSE06's ε∞", "program": "our DFT code", "structure_from": "r²SCAN+rVV10", "calculation": "the dielectric response", "magnetic_order_of_its_ground_state": "antiferromagnetic", "caution": "Some of these results are doubtful; see the notes after them.", "values": {"static permittivity": 29.8}, "details": {"static permittivity": "a mean over directions, with 11.8 along a and 65.6 along c of the calculated P6_3/mmc cell"}, "vCPU_hours": 24, "longest_run": "Our DFT code, r²SCAN+rVV10 finite-difference Γ-point phonons with their ground state (20 atoms, 60 k-points, spin-polarised): 29 min on 16 vCPUs (Intel Xeon)", "time_is_shared_with": ["HSE06"]}], "functionals with a Hubbard U": [{"method": "PBE+U", "program": "our DFT code", "structure_from": "PBE+U", "calculation": "the dielectric response", "magnetic_order_of_its_ground_state": "antiferromagnetic", "qualified_as": {"refractive index": "of the electrons alone, at long wavelengths", "birefringence": "of the electrons alone, at long wavelengths; in size"}, "values": {"static permittivity": 22.1, "electronic permittivity": 5.06, "refractive index": 2.25, "birefringence": 0.546}, "details": {"static permittivity": "a mean over directions, with 15.1 along a and 36.2 along c of the calculated P6_3mc cell", "electronic permittivity": "a mean over directions, with 4.21 along a and 6.75 along c of the calculated P6_3mc cell", "refractive index": "a mean over directions, with 2.05 along a and 2.6 along c of the calculated P6_3mc cell"}, "vCPU_hours": 9.5, "longest_run": "Our DFT code, PBE+U DFPT Γ-point phonons, permittivity and Born charges with their ground state (20 atoms, 48 k-points, 192-point k-mesh for the field's response in a reduced basis, spin-polarised): 36 min on 16 vCPUs (Intel Xeon)"}, {"method": "r²SCAN+U with independent particles and r²SCAN+U's gap", "program": "our DFT code", "structure_from": "r²SCAN+U", "calculation": "an absorption spectrum", "magnetic_order_of_its_ground_state": "antiferromagnetic", "qualified_as": {"electronic permittivity": "a mean over directions"}, "values": {"electronic permittivity": 5.31}, "vCPU_hours": 3.8, "longest_run": "Our DFT code, r²SCAN+U single point with independent-particle optics (20 atoms, 144 k-points, 100 empty bands, spin-polarised): 13 min on 16 vCPUs (AMD EPYC)", "time_is_shared_with": ["r²SCAN+U with independent particles and r²SCAN+U's gap, at 589 nm", "r²SCAN+U with independent particles and r²SCAN+U's gap, at long wavelengths"]}, {"method": "r²SCAN+U with independent particles and r²SCAN+U's gap, at 589 nm", "program": "our DFT code", "structure_from": "r²SCAN+U", "calculation": "an absorption spectrum", "magnetic_order_of_its_ground_state": "antiferromagnetic", "qualified_as": {"refractive index": "a mean over directions", "birefringence": "in size"}, "values": {"refractive index": 2.47, "birefringence": 0.387}, "vCPU_hours": 3.8, "longest_run": "Our DFT code, r²SCAN+U single point with independent-particle optics (20 atoms, 144 k-points, 100 empty bands, spin-polarised): 13 min on 16 vCPUs (AMD EPYC)", "time_is_shared_with": ["r²SCAN+U with independent particles and r²SCAN+U's gap", "r²SCAN+U with independent particles and r²SCAN+U's gap, at long wavelengths"]}, {"method": "r²SCAN+U with independent particles and r²SCAN+U's gap, at long wavelengths", "program": "our DFT code", "structure_from": "r²SCAN+U", "calculation": "an absorption spectrum", "magnetic_order_of_its_ground_state": "antiferromagnetic", "qualified_as": {"refractive index": "a mean over directions", "birefringence": "in size"}, "values": {"refractive index": 2.3, "birefringence": 0.286}, "vCPU_hours": 3.8, "longest_run": "Our DFT code, r²SCAN+U single point with independent-particle optics (20 atoms, 144 k-points, 100 empty bands, spin-polarised): 13 min on 16 vCPUs (AMD EPYC)", "time_is_shared_with": ["r²SCAN+U with independent particles and r²SCAN+U's gap", "r²SCAN+U with independent particles and r²SCAN+U's gap, at 589 nm"]}], "hybrid functionals": [{"method": "HSE06", "program": "our DFT code", "structure_from": "r²SCAN+U", "calculation": "the dielectric response", "magnetic_order_of_its_ground_state": "antiferromagnetic", "qualified_as": {"electronic permittivity": "on the structure from r²SCAN+U", "refractive index": "on the structure from r²SCAN+U, of the electrons alone, at long wavelengths", "birefringence": "on the structure from r²SCAN+U, of the electrons alone, at long wavelengths; in size"}, "caution": "Some of these results are doubtful; see the notes after them.", "values": {"electronic permittivity": 4.54, "refractive index": 2.13, "birefringence": 0.494}, "details": {"electronic permittivity": "a mean over directions, with 3.82 along a and 5.99 along c of the calculated P6_3/mmc cell", "refractive index": "a mean over directions, with 1.95 along a and 2.45 along c of the calculated P6_3/mmc cell"}, "vCPU_hours": 15, "longest_run": "Our DFT code, HSE06 DFPT permittivity and Born charges with their ground state (20 atoms, 18 k-points, spin-polarised): 28 min on 32 vCPUs (AMD EPYC)", "notes_on_the_results": {"notes": ["The static permittivity is too unsure to count as a result. A polar vibration, at 20 cm⁻¹, is too near zero to tell whether the crystal would distort, since for such a vibration a real frequency under 23 cm⁻¹ can't be told from an imaginary one."]}}, {"method": "HSE06", "program": "our DFT code", "structure_from": "r²SCAN", "calculation": "the dielectric response", "magnetic_order_of_its_ground_state": "antiferromagnetic", "qualified_as": {"electronic permittivity": "on the structure from r²SCAN", "refractive index": "on the structure from r²SCAN, of the electrons alone, at long wavelengths", "birefringence": "on the structure from r²SCAN, of the electrons alone, at long wavelengths; in size"}, "caution": "Some of these results are doubtful; see the notes after them.", "values": {"electronic permittivity": 4.54, "refractive index": 2.13, "birefringence": 0.481}, "details": {"electronic permittivity": "a mean over directions, with 3.83 along a and 5.94 along c of the calculated P6_3/mmc cell", "refractive index": "a mean over directions, with 1.96 along a and 2.44 along c of the calculated P6_3/mmc cell"}, "vCPU_hours": 5.8, "longest_run": "Our DFT code, HSE06 DFPT permittivity and Born charges with their ground state (20 atoms, 18 k-points, spin-polarised): 11 min on 32 vCPUs (AMD EPYC)", "notes_on_the_results": {"notes": ["The static permittivity is too unsure to count as a result. It rests on a polar vibration so soft, at 32 cm⁻¹, that a small error in the forces would change it by more than a fifth."]}}, {"method": "HSE06", "program": "our DFT code", "structure_from": "r²SCAN+rVV10", "calculation": "the dielectric response", "magnetic_order_of_its_ground_state": "antiferromagnetic", "qualified_as": {"electronic permittivity": "on the structure from r²SCAN+rVV10", "refractive index": "on the structure from r²SCAN+rVV10, of the electrons alone, at long wavelengths", "birefringence": "on the structure from r²SCAN+rVV10, of the electrons alone, at long wavelengths; in size"}, "caution": "Some of these results are doubtful; see the notes after them.", "values": {"electronic permittivity": 4.57, "refractive index": 2.14, "birefringence": 0.479}, "details": {"electronic permittivity": "a mean over directions, with 3.87 along a and 5.98 along c of the calculated P6_3/mmc cell", "refractive index": "a mean over directions, with 1.97 along a and 2.45 along c of the calculated P6_3/mmc cell"}, "vCPU_hours": 7.9, "longest_run": "Our DFT code, HSE06 DFPT permittivity and Born charges with their ground state (20 atoms, 18 k-points, spin-polarised): 14 min on 32 vCPUs (AMD EPYC)", "time_is_shared_with": ["r²SCAN+rVV10, with HSE06's ε∞"]}, {"method": "HSE06", "program": "our DFT code", "structure_from": "r²SCAN+D3", "calculation": "the dielectric response", "magnetic_order_of_its_ground_state": "antiferromagnetic", "qualified_as": {"electronic permittivity": "on the structure from r²SCAN+D3", "refractive index": "on the structure from r²SCAN+D3, of the electrons alone, at long wavelengths", "birefringence": "on the structure from r²SCAN+D3, of the electrons alone, at long wavelengths; in size"}, "caution": "Some of these results are doubtful; see the notes after them.", "values": {"electronic permittivity": 4.56, "refractive index": 2.14, "birefringence": 0.479}, "details": {"electronic permittivity": "a mean over directions, with 3.86 along a and 5.97 along c of the calculated P6_3/mmc cell", "refractive index": "a mean over directions, with 1.96 along a and 2.44 along c of the calculated P6_3/mmc cell"}, "vCPU_hours": 5.9, "longest_run": "Our DFT code, HSE06 DFPT permittivity and Born charges with their ground state (20 atoms, 18 k-points, spin-polarised): 11 min on 32 vCPUs (AMD EPYC)", "time_is_shared_with": ["r²SCAN+D3, with HSE06's ε∞"]}, {"method": "HSE06", "program": "our DFT code", "structure_from": "r²SCAN+D4", "calculation": "the dielectric response", "magnetic_order_of_its_ground_state": "antiferromagnetic", "qualified_as": {"electronic permittivity": "on the structure from r²SCAN+D4", "refractive index": "on the structure from r²SCAN+D4, of the electrons alone, at long wavelengths", "birefringence": "on the structure from r²SCAN+D4, of the electrons alone, at long wavelengths; in size"}, "caution": "Some of these results are doubtful; see the notes after them.", "values": {"electronic permittivity": 4.55, "refractive index": 2.13, "birefringence": 0.479}, "details": {"electronic permittivity": "a mean over directions, with 3.85 along a and 5.96 along c of the calculated P6_3/mmc cell", "refractive index": "a mean over directions, with 1.96 along a and 2.44 along c of the calculated P6_3/mmc cell"}, "vCPU_hours": 5.1, "longest_run": "Our DFT code, HSE06 DFPT permittivity and Born charges with their ground state (20 atoms, 18 k-points, spin-polarised): 9.3 min on 32 vCPUs (AMD EPYC)", "notes_on_the_results": {"notes": ["The static permittivity is too unsure to count as a result. It rests on a polar vibration so soft, at 36 cm⁻¹, that a small error in the forces would change it by more than a fifth."]}}, {"method": "r²SCAN+U with independent particles and HSE06's gap", "program": "our DFT code", "structure_from": "r²SCAN+U", "calculation": "an absorption spectrum", "magnetic_order_of_its_ground_state": "antiferromagnetic", "qualified_as": {"electronic permittivity": "a mean over directions"}, "values": {"electronic permittivity": 4.68}, "vCPU_hours": 3.2, "longest_run": "Our DFT code, r²SCAN+U single point with independent-particle optics (20 atoms, 144 k-points, 100 empty bands, spin-polarised): 9.9 min on 16 vCPUs (AMD EPYC)", "time_is_shared_with": ["r²SCAN+U with independent particles and HSE06's gap, at 589 nm", "r²SCAN+U with independent particles and HSE06's gap, at long wavelengths"]}, {"method": "r²SCAN+U with independent particles and HSE06's gap, at 589 nm", "program": "our DFT code", "structure_from": "r²SCAN+U", "calculation": "an absorption spectrum", "magnetic_order_of_its_ground_state": "antiferromagnetic", "qualified_as": {"refractive index": "a mean over directions", "birefringence": "in size"}, "values": {"refractive index": 2.24, "birefringence": 0.276}, "vCPU_hours": 3.2, "longest_run": "Our DFT code, r²SCAN+U single point with independent-particle optics (20 atoms, 144 k-points, 100 empty bands, spin-polarised): 9.9 min on 16 vCPUs (AMD EPYC)", "time_is_shared_with": ["r²SCAN+U with independent particles and HSE06's gap", "r²SCAN+U with independent particles and HSE06's gap, at long wavelengths"]}, {"method": "r²SCAN+U with independent particles and HSE06's gap, at long wavelengths", "program": "our DFT code", "structure_from": "r²SCAN+U", "calculation": "an absorption spectrum", "magnetic_order_of_its_ground_state": "antiferromagnetic", "qualified_as": {"refractive index": "a mean over directions", "birefringence": "in size"}, "values": {"refractive index": 2.16, "birefringence": 0.232}, "vCPU_hours": 3.2, "longest_run": "Our DFT code, r²SCAN+U single point with independent-particle optics (20 atoms, 144 k-points, 100 empty bands, spin-polarised): 9.9 min on 16 vCPUs (AMD EPYC)", "time_is_shared_with": ["r²SCAN+U with independent particles and HSE06's gap", "r²SCAN+U with independent particles and HSE06's gap, at 589 nm"]}], "GW and the Bethe–Salpeter equation": [{"method": "r²SCAN+U with independent particles and G₀W₀'s gap", "program": "Our DFT code; VASP 6.6.1", "structure_from": "r²SCAN+U", "calculation": "an absorption spectrum", "magnetic_order_of_its_ground_state": "antiferromagnetic", "qualified_as": {"electronic permittivity": "a mean over directions"}, "values": {"electronic permittivity": 4.55}}, {"method": "r²SCAN+U with independent particles and G₀W₀'s gap, at 589 nm", "program": "Our DFT code; VASP 6.6.1", "structure_from": "r²SCAN+U", "calculation": "an absorption spectrum", "magnetic_order_of_its_ground_state": "antiferromagnetic", "qualified_as": {"refractive index": "a mean over directions", "birefringence": "in size"}, "notes": ["A shift to G₀W₀'s gap, with no excitons to draw the absorption back down, tends to make the index and its dispersion too low, most where the gap is wide."], "values": {"refractive index": 2.2, "birefringence": 0.258}}, {"method": "r²SCAN+U with independent particles and G₀W₀'s gap, at long wavelengths", "program": "Our DFT code; VASP 6.6.1", "structure_from": "r²SCAN+U", "calculation": "an absorption spectrum", "magnetic_order_of_its_ground_state": "antiferromagnetic", "qualified_as": {"refractive index": "a mean over directions", "birefringence": "in size"}, "notes": ["A shift to G₀W₀'s gap, with no excitons to draw the absorption back down, tends to make the index and its dispersion too low, most where the gap is wide."], "values": {"refractive index": 2.13, "birefringence": 0.222}}]}, "without_a_value": [{"methods": ["the dielectric response, on HSE06 in our DFT code", "the dielectric response, on HSE06+D3 in our DFT code", "the dielectric response, on HSEsol in our DFT code", "the dielectric response, on PBE0 in our DFT code", "the dielectric response, on B3LYP in our DFT code"], "why": "It ran, and gave no value of this that we count. Its report says: This tool's values are printed only as calculated, and are too unsure to count as results. It has a soft vibration that may be polar, which may need a finer k-mesh than is used for a cell of this size."}, {"methods": ["the dielectric response, on r²SCANh in our DFT code"], "why": "It ran, and gave no value of this that we count. Its report says: A magnet's response isn't set up here in r²SCANh."}, {"methods": ["the dielectric response, on r²SCAN0 in our DFT code"], "why": "It ran, and gave no value of this that we count. Its report says: A magnet's response isn't set up here in r²SCAN0."}, {"methods": ["the electrons' response (functional: r2scan)"], "why": "Our set-up doesn't run it: The response to a field isn't set up here in r²SCAN for a magnet."}, {"methods": ["an absorption spectrum with spin–orbit coupling"], "why": "Our set-up doesn't run it: A magnet's spectrum with spin–orbit coupling hasn't been set up here."}], "notes_on_the_results": {"notes_on_several_methods": [{"methods": ["LDA", "PBEsol", "PBE+D3", "revPBE+D3", "r²SCAN+D3, with HSE06's ε∞", "r²SCAN+rVV10, with HSE06's ε∞", "r²SCAN+U with independent particles and r²SCAN+U's gap", "r²SCAN+U with independent particles and r²SCAN+U's gap, at 589 nm", "r²SCAN+U with independent particles and r²SCAN+U's gap, at long wavelengths", "HSE06", "r²SCAN+U with independent particles and HSE06's gap", "r²SCAN+U with independent particles and HSE06's gap, at 589 nm", "r²SCAN+U with independent particles and HSE06's gap, at long wavelengths", "r²SCAN+U with independent particles and G₀W₀'s gap", "r²SCAN+U with independent particles and G₀W₀'s gap, at 589 nm", "r²SCAN+U with independent particles and G₀W₀'s gap, at long wavelengths"], "note": "Its relaxed structure has space group P6_3/mmc."}, {"methods": ["r²SCAN+D3, with HSE06's ε∞", "r²SCAN+rVV10, with HSE06's ε∞", "HSE06"], "note": "The field's k-mesh was a little too coarse. So the response is corrected by half of the change that PBEsol+U shows from that mesh to a converged one, since HSE06's electronic permittivity changed by about that share in our tests."}]}}